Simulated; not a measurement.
{"formula": "InAlTe3", "space_group": "Cc", "property": "point defect", "of": {"defect": "Sn on In's site"}, "method": {"name": "r²SCAN+rVV10 supercell at one k-point, searched from several starting structures in PBEsol, corrected for its size, and set against HSE06's band edges", "program": "VASP 6.6.1, with our DFT code for the band edges and the permittivity, and pydefect 0.10.1 for the correction"}, "notes": ["Charges from +1 to −1 were calculated, in a supercell of 50 atoms whose images lie 11.8 Å apart. There, at one mean-value k-point, away from Γ, VASP relaxed eleven defect structures with PBEsol, and then, with r²SCAN+rVV10, the best at each charge that the defect held. A relaxation stops, often at its first step in the second functional, once it is predicted to gain under 4 meV more in the first or 8 meV in the second, and that gain is counted. One that runs out of steps may have up to 50 meV left. The size correction (after Kumagai and Oba) uses a static permittivity of 10.4 to 13.3 by axis.", "The remaining notes are on the crystal's structure and ground state.", "The gap in r²SCAN+rVV10 is typically 20 to 30% too narrow, by our tests.", "With spin–orbit coupling a gap in r²SCAN+rVV10 is usually too narrow, so it needn't be nearer the real one than the gap without."], "caution": "Some of these results are doubtful; see the notes after them.", "structure": {"cell": {"a": 7.405, "b": 13.027, "c": 7.349, "beta": 106.73}, "sites": [["In", "4a", 0, 0.2481, 0], ["Al", "4a", 0.0296, 0.4167, 0.5079], ["Te", "4a", 0.3629, 0.0712, 0.6335], ["Te", "4a", 0.3873, 0.4259, 0.6466], ["Te", "4a", 0.4001, 0.2603, 0.0996]], "relaxed_in": "r²SCAN+rVV10", "starting_structure": "a calculated one, made by putting other elements into a structure from the Materials Project or the Crystallography Open Database and relaxing it with the learned potential PET-OMat"}, "values": {"host_band_gap_eV": 1.6, "stable_charges": [1, 0, -1], "transition_levels": [{"charges": "+1/0", "above_valence_band_eV": 0.81, "below_conduction_band_eV": 0.79}, {"charges": "0/-1", "above_valence_band_eV": 1.02, "below_conduction_band_eV": 0.58}], "formation_energy_with_fermi_level_at_valence_band_top_eV": {"+1": 0.07, "0": 0.89, "-1": 1.91}, "formation_energy_with_fermi_level_in_mid_gap_eV": 0.88, "growth_for_these_energies": {"favours_the_defect": "most", "chemical_potentials_from_elements_at_0_K_eV": {"Sn": -0.69, "In": -1.02}, "in_equilibrium_with": ["solid In₂Te₃ from our own calculations", "solid Al₂Te₅ from the Materials Project", "solid Al₆SnTe₁₀ from the Materials Project"]}, "unpaired_electrons": {"+1": 0, "0": 1, "-1": 0}, "capture_of_a_carrier": {"charge_before": 0, "captures": "hole", "zero_phonon_line_eV": 0.81, "relaxation_energy_eV": 0.29, "mean_phonon_energy_meV": 17, "huang_rhys_factor": 16.4, "classical_barrier_to_nonradiative_capture_eV": 0.25, "emission_peak_if_radiative_eV": 0.53, "emission_width_at_300_K_eV": 0.29}}, "ground_state": {"method": "r²SCAN+rVV10", "program": "our DFT code", "energy_above_hull_meV_per_atom": 0, "magnetic_order": "none"}, "notes_on_the_results": {"notes": ["Aligned by the mean electrostatic potential, HSE06's valence-band top lies 0.24 eV below r²SCAN+rVV10's, and its conduction-band bottom 0.17 eV above r²SCAN+rVV10's, whose gap is 1.20 eV with the supercell's settings. These values leave out spin–orbit coupling, which narrows the ground state's gap by 0.14 eV. Unless it is said below, a deep level stays put while those edges move, so its depth changes by that edge's shift.", "At a charge of +1, it has 4 Te at 2.75 to 2.86 Å, where In had 4 Te at 2.74 to 2.85 Å. At a charge of 0, with one unpaired electron and 83% of the atoms' spin on one Sn and four Te, it has 4 Te at 2.83 to 3.00 Å, where In had 4 Te at 2.74 to 2.85 Å. At a charge of −1, it has 4 Te at 2.87 to 3.12 Å, where In had 4 Te at 2.74 to 2.85 Å, and lies 0.7 Å off the site.", "At a charge of 0 the defect can capture a hole from the valence-band top, which frees 0.81 eV. The atoms then move, by 5.4 amu^½ Å in mass-weighted distance, and give 0.29 eV to phonons, so the emission peaks at 0.53 eV. Of that relaxation, 0.04 eV is the correction for the cell's size, mostly for the ions' polarisation beyond it. The motion and its forces are only those within the cell. By the forces that set off that motion, the phonons' mean energy is 17 meV, and so the Huang–Rhys factor is 16. That makes the band 0.17 eV wide at half its height in the cold, and 0.29 eV at 300 K. The two states' parabolas cross 0.25 eV up, which is the classical barrier to capture without light. Any error in HSE06's gap passes into these energies. Stiff modes rule the phonons' mean energy, so the Huang–Rhys factor is a lower bound. In our tests in GaN, this method's emission peaks were 0.15 to 0.9 eV too low.", "These further numbers aren't settled. At a charge of 0 the search for a trapped electron found one that is bound by 0.82 eV, but only 22% of it lies on its leading atom. The distortion that traps the electron costs 0.36 eV, so that its light would peak at 0.43 eV.", "The charge 0 is stable by only 0.10 eV, which is within this method's error, so it may not be stable at all. Only the nearest neighbours are listed, so longer bonds may be left out."], "on_the_method": {"known_error": "Twenty donors' levels were 0.15 eV from measured ones on average, but the seven deeper than 0.1 eV were 0.4 off and the worst 1.4; formation energies were 0.5 eV off for Schottky and Frenkel pairs, nearly all in halides, and a like calculation of neutral oxygen vacancies was 0.8 eV off."}}, "run_times": {"this_property": ["Our DFT code, r²SCAN single point, 2 runs (10 atoms): 8 s (3×3×3 k-mesh) and 29 s (5×5×5 k-mesh) on 4 vCPUs (Intel Xeon 6975P-C).", "Our DFT code, r²SCAN single point with band energies, 2 runs (10 atoms, 3×3×3 k-mesh): 10 s (bands at 26 k-points) and 93 s (bands at 79 k-points) on 4 vCPUs (AMD EPYC).", "Our DFT code, r²SCAN single point with band energies (10 atoms, 3×3×3 k-mesh, bands at 17 k-points): 6 s on 16 vCPUs (Intel Xeon).", "Our DFT code, HSE06 single point with band energies (10 atoms, 45 k-points, bands at 4 k-points): 2.6 min on 16 vCPUs (AMD EPYC).", "Our DFT code, r²SCAN single point with band energies (10 atoms, 4×4×4 k-mesh, bands at 4 k-points): 19 s on 4 vCPUs (AMD EPYC).", "Our DFT code, r²SCAN DFPT Γ-point phonons, permittivity and Born charges with their ground state (10 atoms, 45 k-points, 5×5×5 k-mesh for the density and further k-points of its own for the field's response): 2.6 min on 16 vCPUs (AMD EPYC).", "pydefect, finite-size charge corrections, 19 runs: 3 s each on 4 vCPUs (AMD EPYC), summing to 57 s.", "Its runs, timed or not, include those on the perfect crystal, and any on an element, but not those behind its hull of competing phases."]}}